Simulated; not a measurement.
{"formula": "Ni2CuBi4", "space_group": "Cmcm", "property": "relaxed structure and formation energy", "method": {"name": "r²SCAN+rVV10", "program": "dft", "known_error": "On layered crystals in our tests, it missed measured formation enthalpies by 0.08 eV per atom and volumes by 1.9% on average. Its competing phases and elements may have used any of our builds. Put on one zero, their energies agreed within 0.13 meV per atom in nine of ten, but about one magnetic run in fifty ended in another state."}, "notes": ["A learned potential took the relaxation's first steps, and DFT finished it. No distortion of lower symmetry was looked for, except any that an order of spins or orbitals brings, so the crystal may be unstable against one.", "The values with spin–orbit coupling rest on a further run, with no atom moved. All the others leave it out. In our tests on four compounds of Pb, formation energies lay 0.12 eV per atom below measured enthalpies on average without the coupling, and 0.03 below with it.", "The hull is built from a list of measured and predicted phases of these elements, in the same method. Most of those were relaxed by a learned potential and then loosely by DFT, which in a few left the potential's cell as it was.", "In our tests the cohesive energies of 22 transition metals missed by 0.4 eV per atom on average, and a compound carries its elements' errors in proportion.", "Without spin–orbit coupling, which lowers free atoms of Tl, Pb, Bi and Po, the cohesive energy is too high.", "The states at the Fermi level are averaged over about 0.1 eV.", "A label such as Ni1 counts that element's sites, in the structure's order.", "The formation energy is relative to ferromagnetic fcc Ni, fcc Cu and rhombohedral Bi.", "Our list of phases has no other structure of this formula, so none was compared."], "values": {"formation_energy_eV_per_atom": 0.0, "energy_above_hull_meV_per_atom": 3, "cohesive_energy_eV_per_atom": 3.45, "band_gap_eV": 0.0, "states_at_fermi_level_per_eV_per_atom": 0.36, "unenhanced_sommerfeld_coefficient_mJ_per_K2_per_mol_of_atoms": 0.84, "density_g_per_cm3": 10.62, "volume_Å3_per_atom": 22.71, "magnetic_order": "none", "formation_energy_with_spin_orbit_eV_per_atom": 0.047, "band_gap_with_spin_orbit_eV": 0.0, "states_at_fermi_level_with_spin_orbit_per_eV_per_atom": 0.28, "dimensions_of_bonding": 2, "is_polar": false, "nearest_neighbours_Å": {"Ni–Cu": 2.42, "Ni–Bi": 2.65}, "neighbours": {"Ni1": "1 Cu at 2.43 Å, 2 Ni at 2.49 Å and 6 Bi (4 at 2.65 and 2 at 2.78 Å)", "Ni2": "1 Cu at 2.42 Å, 2 Ni at 2.49 Å and 6 Bi (4 at 2.65 and 2 at 2.79 Å)", "Cu": "2 Ni at 2.42 and 2.43 Å (180° apart) and 8 Bi at 3.06 Å", "Bi1": "3 Ni (2 at 2.65 and 1 at 2.78 Å), 2 Cu at 3.06 Å and 2 Bi at 3.25 and 3.38 Å", "Bi2": "3 Ni (2 at 2.65 and 1 at 2.79 Å), 2 Cu at 3.06 Å and 2 Bi at 3.26 and 3.38 Å"}, "shortest_distances_of_other_pairs_Å": {"Cu–Cu": 3.92}, "lowest_mixture_of_other_formulas": [{"formula": "NiBi2", "space_group": "Pnnm", "share_of_atoms": 0.857, "formation_energy_eV_per_atom": -0.003, "structure_is_by_analogy": true}, {"formula": "Cu", "share_of_atoms": 0.143}], "energy_above_that_mixture_meV_per_atom": 3}, "structure": {"cell": {"a": 3.92, "b": 12.746, "c": 12.728}, "sites": [["Ni", "4c", 0, 0.0129, 0.25], ["Ni", "4c", 0, 0.3931, 0.25], ["Cu", "4c", 0, 0.2035, 0.25], ["Bi", "8f", 0, 0.1639, 0.6224], ["Bi", "8f", 0, 0.4293, 0.622]], "relaxed_in": "r²SCAN+rVV10", "before_relaxation": {"source": "a guess, made by putting other elements into another crystal's structure, and relaxing or resizing it with learned potentials", "space_group": "Cmcm", "cell": {"a": 3.968, "b": 12.902, "c": 12.747}, "sites": [["Ni", "4c", 0, 0.0144, 0.25], ["Ni", "4c", 0, 0.3951, 0.25], ["Cu", "4c", 0, 0.2047, 0.25], ["Bi", "8f", 0, 0.1623, 0.6239], ["Bi", "8f", 0, 0.4282, 0.6224]]}}, "notes_on_the_results": {"notes": ["The strongest bonds, judged by their lengths, form layers, and the shortest contact between those is Bi–Bi at 3.59 Å.", "The relaxed crystal is itself among the listed phases, one built by analogy with a form of MgNi₂Bi₄.", "No lower state came from starting with parallel spins."]}, "run_times": {"relaxation_and_ground_state": ["The learned potential PET-OMat, first guess at the structure, which DFT may not use (14 atoms): 7 s on 4 vCPUs (Intel Xeon).", "r²SCAN+rVV10 single point, 2 runs (14 atoms): 16 s (96 k-points, light settings) and 18 s (40 k-points, spin-polarised) on 4 vCPUs (AMD EPYC).", "r²SCAN+rVV10 single point, 2 runs (14 atoms, 96 k-points, spin-polarised, light settings): 10 to 13 s each on 16 vCPUs (AMD EPYC).", "r²SCAN+rVV10 relaxation, 2 runs (14 atoms): 19 s (180 k-points, 6 steps) and 22 s (324 k-points, 4 steps) on 16 vCPUs (AMD EPYC).", "r²SCAN+rVV10 single point with band energies (14 atoms, 180 k-points, bands at 124 k-points): 26 s on 16 vCPUs (AMD EPYC).", "r²SCAN+rVV10 single point with density of states (14 atoms, 96 k-points, 768-point k-mesh for the density of states): 16 s on 16 vCPUs (AMD EPYC).", "r²SCAN+rVV10+SOC single point with density of states (14 atoms, 96 k-points, 768-point k-mesh for the density of states): 75 s on 16 vCPUs (AMD EPYC).", "Together these used 51 vCPU-minutes."]}}